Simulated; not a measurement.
{"formula": "TiPd3Pt4", "space_group": "I4/mmm", "property": "relaxed structure and formation energy", "method": {"name": "r²SCAN", "program": "our DFT code", "known_error": "On alloys and other crystals with few anions or none in our tests, it missed measured formation enthalpies by 0.05 eV per atom and volumes by 1.5% on average. Its competing phases and elements may have used one too. Put on one zero, their energies agreed within 0.13 meV per atom in nine of ten, but about one magnetic run in fifty ended in another state."}, "notes": ["A learned potential took the relaxation's first steps, and DFT finished it. No distortion of lower symmetry was looked for, except any that an order of spins or orbitals brings, so the crystal may be unstable against one.", "The values with spin–orbit coupling rest on a further run, with no atom moved. All the others leave it out. In our tests on six compounds, our DFT code and VASP differed by 0.01 eV per atom on average in the coupling's effect on the formation energy.", "The hull is built from a list of measured and predicted phases of these elements, in the same method. Most of those were relaxed by a learned potential and then loosely by DFT, which in a few left the potential's cell as it was.", "In our tests the cohesive energies of 22 transition metals missed by 0.4 eV per atom on average, and a compound carries its elements' errors in proportion.", "The states at the Fermi level are averaged over about 0.1 eV.", "A label such as Pd1 counts that element's sites, in the structure's order.", "The formation energy is relative to ω-Ti (lower in r²SCAN than its usual form), fcc Pd (ferromagnetic in r²SCAN, unlike the real metal; the moments lower that metal by about 10 meV per Pd atom) and fcc Pt.", "Our list of phases has no other structure of this formula, so none was compared."], "structure": {"cell": {"a": 3.913, "c": 15.703}, "sites": [["Ti", "2a", 0, 0, 0], ["Pd", "2b", 0, 0, 0.5], ["Pd", "4e", 0, 0, 0.2523], ["Pt", "8g", 0, 0.5, 0.1206]], "relaxed_in": "r²SCAN", "before_relaxation": {"source": "a calculated one from the Alexandria database", "space_group": "I4/mmm", "cell": {"a": 3.945, "c": 15.819}, "sites": [["Ti", "2a", 0, 0, 0], ["Pd", "2b", 0, 0, 0.5], ["Pd", "4e", 0, 0, 0.2522], ["Pt", "8g", 0, 0.5, 0.1206]]}}, "values": {"formation_energy_eV_per_atom": -0.491, "energy_above_hull_meV_per_atom": 5, "cohesive_energy_eV_per_atom": 5.45, "band_gap_eV": 0.0, "states_at_fermi_level_per_eV_per_atom": 0.98, "unenhanced_sommerfeld_coefficient_mJ_per_K2_per_mol_of_atoms": 2.3, "density_g_per_cm3": 15.85, "volume_Å3_per_atom": 15.03, "magnetic_order": "none", "formation_energy_with_spin_orbit_eV_per_atom": -0.479, "band_gap_with_spin_orbit_eV": 0.0, "states_at_fermi_level_with_spin_orbit_per_eV_per_atom": 0.96, "dimensions_of_bonding": 3, "is_polar": false, "nearest_neighbours_Å": {"Pd–Pt": 2.72, "Ti–Pt": 2.72, "Pd–Pd": 2.77}, "neighbours": {"Ti": "8 Pt at 2.72 Å and 4 Pd at 2.77 Å [cuboctahedron]", "Pd1": "8 Pt at 2.72 Å and 4 Ti at 2.77 Å [cuboctahedron]", "Pd2": "4 Pd at 2.77 Å and 8 Pt (4 at 2.79 and 4 at 2.85 Å) [cuboctahedron]", "Pt": "2 Ti at 2.72 Å, 6 Pd (2 at 2.72, 2 at 2.79 and 2 at 2.85 Å) and 4 Pt at 2.77 Å [cuboctahedron]"}, "shortest_distances_of_other_pairs_Å": {"Ti–Ti": 3.91}, "lowest_mixture_of_other_formulas": [{"formula": "TiPd4Pt3", "space_group": "Immm", "share_of_atoms": 0.739, "formation_energy_eV_per_atom": -0.484, "structure_is_by_analogy": true}, {"formula": "TiPt8", "space_group": "I4/mmm", "share_of_atoms": 0.196, "formation_energy_eV_per_atom": -0.487, "structure_is_from": "the Materials Project"}, {"formula": "Ti2PdPt9", "space_group": "P4/mmm", "share_of_atoms": 0.065, "formation_energy_eV_per_atom": -0.666, "structure_is_from": "Alexandria"}], "energy_above_that_mixture_meV_per_atom": 5}, "notes_on_the_results": {"notes": ["The relaxed crystal is itself among the listed phases, one from Alexandria.", "No lower state came from starting with parallel or opposed spins. The first, coarse run had moments, which died in the relaxation."]}, "run_times": {"relaxation_and_ground_state": ["The learned potential PET-MAD, first guess at the structure, which DFT may not use (8 atoms): 13 s on 4 vCPUs (AMD EPYC).", "Our DFT code, r²SCAN single point, 20 runs: from 7 s (8 atoms, 243 k-points, light settings) to 41 s (16 atoms, 196 k-points, spin-polarised, light settings) on 4 vCPUs (AMD EPYC), summing to 5.5 min.", "Our DFT code, r²SCAN single point, 2 runs (16 atoms, 200 k-points, spin-polarised, light settings): 15 to 17 s each on 16 vCPUs (AMD EPYC).", "Our DFT code, r²SCAN relaxation, 2 runs (8 atoms, 400 k-points, spin-polarised, 5 steps): 20 to 21 s each on 16 vCPUs (AMD EPYC).", "Our DFT code, r²SCAN single point with band energies (8 atoms, 400 k-points, bands at 172 k-points): 27 s on 4 vCPUs (AMD EPYC).", "Our DFT code, r²SCAN single point with density of states (8 atoms, 144 k-points, 1,152-point k-mesh for the density of states): 16 s on 4 vCPUs (AMD EPYC).", "Our DFT code, r²SCAN+SOC single point with density of states (8 atoms, 144 k-points, 1,152-point k-mesh for the density of states): 19 s on 16 vCPUs (AMD EPYC).", "Together these used 50 vCPU-minutes."]}}